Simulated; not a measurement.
{"formula": "KICl4", "space_group": "I4/mcm", "property": "spin–orbit splittings at the band edges", "method": {"name": "r²SCAN with spin–orbit coupling", "program": "dft", "known_error": "In our tests on 11 semiconductors with no atom heavier than tellurium, r²SCAN's split-off energies were typically 5% under the measured ones (in Carrier and Wei, arXiv:cond-mat/0403409), while its gaps are usually too narrow, and its spin splittings have had only one test against measurement (Sakano et al., arXiv:1205.3005)."}, "notes": ["The bands, and so the gap, were made self-consistent with spin–orbit coupling, with no atom moved.", "The crystal has an inversion, which with time reversal keeps every level twofold, so no band's spins are split.", "Coordinates of k are in the reciprocal axes of the conventional cell.", "The remaining notes are on the crystal's structure and ground state.", "The gap of a halide in r²SCAN+rVV10 is typically 25 to 35% too narrow, by our tests.", "With spin–orbit coupling a gap in r²SCAN+rVV10 is usually too narrow, so it needn't be nearer the real one than the gap without."], "values": {"r²SCAN_gap_without_the_coupling_eV": 2.6, "r²SCAN_gap_with_the_coupling_eV": 2.5, "valence_top_at": "near k = (0.33, 0, 1)", "conduction_bottom_at": "zone-boundary point k = (0, 0, 1)", "valence_spin_splitting_meV": 0, "valence_spin_splitting_coefficient_α_eV_Å": 0, "conduction_spin_splitting_meV": 0, "conduction_spin_splitting_coefficient_α_eV_Å": 0}, "structure": {"cell": {"a": 7.444, "c": 13.288}, "sites": [["K", "4a", 0, 0, 0.25], ["I", "4d", 0, 0.5, 0], ["Cl", "16l", 0.1707, 0.6707, 0.133]], "relaxed_in": "r²SCAN+rVV10", "starting_structure": "a calculated one from the Alexandria database"}, "ground_state": {"method": "r²SCAN+rVV10", "program": "dft", "energy_above_hull_meV_per_atom": 0, "magnetic_order": "none"}, "notes_on_the_results": {"notes": ["Without the coupling, neither edge is a threefold level that lies clear of the other bands, so no split-off energy is given.", "The remaining notes are on the crystal's structure and ground state.", "The crystal's relaxation began in space group Ibam with 12 atoms in the primitive cell, and ended within 0.03 Å of the higher symmetry of space group I4/mcm.", "An estimate puts this formula's other structure higher. It rests on a stored DFT result in the DFT code's r²SCAN, shifted by a fit to the scale of the DFT code's r²SCAN+rVV10. Only the shift depends on a structure that a learned potential relaxed."]}, "run_times": {"this_property": ["r²SCAN single point, 2 runs (12 atoms): 7 s (3×3×3 k-mesh) and 13 s (5×5×5 k-mesh) on 4 vCPUs (AMD EPYC).", "r²SCAN single point with band energies, 2 runs (12 atoms, 3×3×3 k-mesh): 11 s (bands at 15 k-points) and 12 s (bands at 30 k-points) on 4 vCPUs.", "r²SCAN+SOC single point with band energies (12 atoms, 3×3×3 k-mesh, with a search for the band edges over many further k-points): 7 s on 16 vCPUs (AMD EPYC).", "Together these used 4.7 vCPU-minutes."]}}